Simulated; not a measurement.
{"formula": "Tl2SnS3", "space_group": "C2/m", "property": "relaxed structure and ground state", "method": {"name": "vdW-DF-cx", "program": "VASP 6.6.1", "in_general": "The crystal is relaxed with density functional theory in VASP, a plane-wave PAW code, using vdW-DF-cx, a nonlocal van der Waals functional, with spin. DFT starts from a learned potential's guess (PET-MAD or PET-OMat) where that lies near the starting structure, and from the starting structure too where the guess goes far. A few collinear magnetic orders are tried wherever a moment survives, and the relaxation keeps the starting symmetry unless such an order lowers it. All this is at 0 K, for perfectly ordered crystals, without zero-point energy, spin–orbit coupling or a Hubbard U. VASP gives the energies, forces and stresses, and our own optimiser moves the atoms and the cell, with the stress corrected for the finite cutoff.", "caveats": ["Spin–orbit coupling, which is left out, may narrow or close this gap. In our tests on 202 insulators with thallium, pooled over methods from PBE and r²SCAN to hybrids and G₀W₀, it took 0.15 eV off the gap in the median, and up to 1.0."]}, "structure": {"cell": {"a": 22.798, "b": 3.849, "c": 7.322, "beta": 94.21}, "sites": [["Tl", "4i", 0.0082, 0, 0.2545], ["Tl", "4i", 0.1621, 0, 0.7925], ["Sn", "4i", 0.3491, 0, 0.718], ["S", "4i", 0.2191, 0, 0.2852], ["S", "4i", 0.4102, 0, 0.4681], ["S", "4i", 0.4147, 0, 0.9879]], "relaxed_in": "vdW-DF-cx", "starting_structure": "a measured one from the Crystallography Open Database", "before_relaxation": {"space_group": "C2/m", "cell": {"a": 23.052, "b": 3.837, "c": 7.386, "beta": 94.04}, "sites": [["Tl", "4i", 0.0059, 0, 0.2525], ["Tl", "4i", 0.1636, 0, 0.7875], ["Sn", "4i", 0.3509, 0, 0.7188], ["S", "4i", 0.2141, 0, 0.288], ["S", "4i", 0.4106, 0, 0.472], ["S", "4i", 0.413, 0, 0.9884]]}}, "values": {"volume_Å3_per_atom": 26.7, "density_g_per_cm3": 6.47, "formation_energy_eV_per_atom": -0.411, "band_gap_eV": 0.67, "least_direct_gap_eV": 0.72, "magnetic_order": "none"}, "measured": ["Measured at an unlisted temperature: a = 23.052 Å, b = 3.837 Å, c = 7.386 Å and β = 94.04° (Monatshefte für Chemie 115, 1133, 1984; COD 1540278). The relaxed volume is 1.7% smaller. In the measured cell, the relaxed fractional coordinates put every atom within 0.12 Å of its measured place."], "notes_on_the_results": {"notes": ["Relaxed Tl₂SnS₃: space group C2/m, 12 atoms in the primitive cell, 26.70 Å³ per atom, 6.47 g/cm³", "Neighbours: Tl1 has 8 S at 3.22 to 3.41 Å and 2 Tl at 3.64 and 3.72 Å [TlS₈ cube]. Tl2 has 6 S (2 at 3.10, 2 at 3.12 and 2 at 3.40 Å) [1 more S at 3.74 Å]. Sn has 4 S (1 at 2.38, 1 at 2.39 and 2 at 2.47 Å) [SnS₄ tetrahedron, angles 102 to 113°]. S1 has 2 Sn at 2.47 Å (102° apart) and 2 Tl at 3.40 Å. S2 has 1 Sn at 2.38 Å and 6 Tl (2 at 3.10, 2 at 3.28 and 2 at 3.41 Å). S3 has 1 Sn at 2.39 Å and 6 Tl (2 at 3.12, 2 at 3.22 and 2 at 3.38 Å). The shortest Tl–Sn distance is 3.77 Å and Sn–Sn 3.85 Å.", "Formation energy: −0.411 eV per atom, from hcp Tl (space group P6_3/mmc), white Sn (space group I4_1/amd; vdW-DF-cx puts this form 56 meV per atom lower than grey Sn) and orthorhombic S₈ (space group Fddd).", "Magnetism: no moments survive from a start with parallel spins.", "Band gap (vdW-DF-cx): 0.67 eV, indirect, from Γ to the zone-boundary point k = (0.5, 0.5, 0). The least direct gap is 0.72 eV, at Γ. Spin–orbit coupling, which is left out, may narrow or close this gap. In our tests on 202 insulators with thallium, pooled over methods from PBE and r²SCAN to hybrids and G₀W₀, it took 0.15 eV off the gap in the median, and up to 1.0. Here k is in the reciprocal axes of the conventional cell."]}, "run_times": {"this_calculation": ["VASP, vdW-DF-cx single point (12 atoms, 25 k-points, spin-polarised, light settings): 83 s on 16 vCPUs (AMD EPYC).", "The learned potential PET-OMat, finite-difference Hessian to precondition DFT's relaxation, 2 runs (12 atoms): 9 to 11 s each on 4 vCPUs (AMD EPYC).", "VASP, vdW-DF-cx relaxation, 2 runs (12 atoms): 4.2 min (60 k-points, 3 steps) and 9.3 min (36 k-points, 8 steps) on 16 vCPUs (Intel Xeon).", "VASP, vdW-DF-cx single point with band energies (12 atoms, 60 k-points, bands at 161 k-points): 5.7 min on 16 vCPUs (Intel Xeon).", "Together these used 5.5 vCPU-hours."]}}